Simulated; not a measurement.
{"formula": "La2CuSbS5", "space_group": "Ima2", "property": "spin–orbit splittings at the band edges", "method": {"name": "r²SCAN with spin–orbit coupling", "program": "dft", "known_error": "In our tests on 11 semiconductors with no atom heavier than tellurium, r²SCAN's split-off energies were typically 5% under the measured ones (in Carrier and Wei, arXiv:cond-mat/0403409), while its gaps are usually too narrow, and its spin splittings have had only one test against measurement (Sakano et al., arXiv:1205.3005)."}, "notes": ["The bands, and so the gap, were made self-consistent with spin–orbit coupling, with no atom moved.", "Coordinates of k are in the reciprocal axes of the conventional cell.", "The remaining notes are on the crystal's structure and ground state.", "r²SCAN puts Cu's and Ag's filled d levels too high, so such a compound's gap is typically 0.6 to 1.1 eV too narrow, and can close."], "values": {"r²SCAN_gap_without_the_coupling_eV": 1.76, "r²SCAN_gap_with_the_coupling_eV": 1.71, "valence_top_at": "Γ", "conduction_bottom_at": "near k = (0, 0.38, 0)", "valence_spin_splitting_meV": 0, "valence_spin_splitting_coefficient_α_eV_Å": 0.09, "conduction_spin_splitting_meV": 36}, "measured": ["Measured: band gap 2.06 eV."], "structure": {"cell": {"a": 13.302, "b": 7.603, "c": 7.71}, "sites": [["La", "4a", 0, 0, 0], ["La", "4b", 0.25, 0.1372, 0.387], ["Cu", "4a", 0, 0, 0.5357], ["Sb", "4b", 0.25, 0.6766, 0.2217], ["S", "4b", 0.25, 0.5111, 0.4994], ["S", "8c", 0.1019, 0.6574, 0.8327], ["S", "8c", 0.1044, 0.1815, 0.6717]], "relaxed_in": "r²SCAN", "starting_structure": "a calculated one from the Materials Project"}, "ground_state": {"method": "r²SCAN", "program": "dft", "energy_above_hull_meV_per_atom": 2, "magnetic_order": "none"}, "notes_on_the_results": {"notes": ["Without the coupling, neither edge is a threefold level that lies clear of the other bands, so no split-off energy is given.", "Spins at the valence edge: the band's two branches lie within 1 meV of each other. Near Γ they part by 2αk, with a linear coefficient α of 0.09 eV Å across [0 0 1] and next to nothing along it. The spins turn the opposite way to k as k goes round the point, in Dresselhaus's pattern. Their component along any one axis makes up at most 65% of their squared length, with each direction of k weighted by its splitting squared. By the same measure, Rashba's pattern makes up 2%.", "Spins at the conduction edge: the band's two branches lie 36 meV apart, with their spins along [1 0 0]. The edge is a valley away from the k-points at which time reversal makes them meet, so it has no linear coefficient. Of such points the band comes nearest to the edge at the zone-boundary point k = (0, 0.5, 0.5), 43 meV higher, near which its branches part by 2αk, with α of 0.26 eV Å along [1 0 0], 0.18 roughly along [0 1 0], and next to nothing at right angles to both."]}, "run_times": {"this_property": ["r²SCAN+SOC single point with band energies (18 atoms, 3×3×3 k-mesh, with a search for the band edges over many further k-points): 73 s on 16 vCPUs (AMD EPYC)."]}}